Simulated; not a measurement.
{"film": "amorphous In–Zn oxide (In:Zn = 1:5)", "defect": "an added water molecule", "series": "Water molecules in amorphous In–Zn oxide (In:Zn = 1:5), from site to site", "method": "Plane-wave PAW DFT in our DFT code, at the one k-point (¼, ¼, ¼) and at the film's own fixed lattice. r²SCAN found the structures, with the middle of a smooth cutoff at 330 eV in the searches and then at 540 eV. HSE06, DD-PBE0 and HISS are single points at those structures, at 510 eV. DD-PBE0 has 1/ε∞ = 0.253 of exact exchange, by the film's calculated ε∞, and HISS is a double range-separated hybrid. An even number of electrons was relaxed without spin, and then tested for a lower magnetic state in r²SCAN, but not in the hybrids. \"HSE06, relaxed\" is no single point, but has each structure converged again in HSE06. At each charge DFT relaxed starting structures about the site. Where a first round of those gave a form of the wanted sort, with an even number of electrons, a learned potential proposed more. The lowest form of that sort was taken, which needn't be the lowest in the cell. Where hops were searched, it then settled, step by step, into any lower minimum that it reaches with its charge kept, either over less than 0.2 eV or, if that minimum is no hop away, by a way no higher than its lowest hop. The film wasn't annealed about it. Only the neutral molecule was searched, whole or split into two hydroxyls. For those, each H in turn was also tried on every O within 6 Å of the chosen one, so they needn't be neighbours. The first starts lay within about 3.5 Å of the chosen O, and were followed wherever they relaxed to. No dispersion correction was added, which would lower a molecule's energy in the film. Its turning and rattling are treated as harmonic vibrations, which is crude in a wide void. A formation energy counts from the free molecule at rest. The edges are from a 2×2×2 mesh through Γ. Electrons that spread over more than a quarter of the atoms are the band's, and give no value. Atoms' charges and spins, lengths and harmonic wavenumbers are r²SCAN's, the last with all but the defect's own atoms held. A free energy adds the ideal gases, those atoms' modes and an O₂'s spin states, less the chosen O's three modes for each O of the film that those atoms include or replace, and no other change in the film's vibrations or edges. To see whether the glass itself had relaxed, each of r²SCAN's forms was undone and relaxed, which can miss a gain. A form one hop away wasn't, and may include one. It's the end of a hop that was recorded, and others may end lower. In, Ga and Zn count as bonded to O, F or N within 2.65, 2.35 and 2.5 Å, and to Cl within 0.35 more. Two anions are bonded within 2.1 Å, or 2.3 with Cl. A metal's count of O leaves out an added O₂. Its bond to O is broken or made if it passes that length by 0.15 Å on both sides. Coordinates are in Å from the middle of the defect's anions, or from the O that has most of a lone hole, as are a form's distances to the chosen site and to other forms. The film's change leaves out any atom that is added or taken out, with its bonds.", "film's_making": "The film is modelled by 6 cubic, periodic and stoichiometric cells of 150 atoms, with no surface and no hydrogen of their own. A learned potential cooled each from a melt, at 30 K/ps from 1,900 to 700 K, at no pressure. Most compositions were cooled more slowly, but those like this one then tend to crystallise. 2 more of this film's cells were dropped for beginning to crystallise. r²SCAN relaxed the cells to zero pressure, though a cube keeps a shear stress of about 1 GPa, and aged them: it put a vacancy (neutral, and +2) or a proton at each O, or a hydride beside each metal atom, relaxed, undid that and relaxed again, and kept any form that was over 0.04 eV lower with no O–O or metal–metal bond. A wider search can still find lower ones. A sputtered or ALD film isn't made so, and its structure may differ.", "known_errors": "At 30 sites of ten such defects in three compositions, r²SCAN's search was repeated with up to twice the starts and other random shakes. Of their 55 forms, 51 kept their energy within 0.05 eV. The other four differed by 0.3 to 0.5 eV (20 to 35% of r²SCAN's mean gap), two each way, so a search can miss a lower form. In cells four times as large, relaxed again in r²SCAN at the lower cutoff and with no new search, 55 formation energies moved by 0.13 eV, and 39 levels by 0.12 (root mean squares; both about 9% of that gap). Those of charged added O, of two holes and of two trapped electrons moved by up to 0.5. At the same structures, 16 r²SCAN levels differed in VASP by 0.04 eV, and 47 formation energies by 0.08 (root mean squares; 3 and 6% of that gap).", "lab_check": "No energy or level of this defect in an amorphous film was compared with a measurement, so those and their trends with composition are unchecked. In crystals, the enthalpies of making Zn(OH)₂, GaOOH and In(OH)₃ from their metals' oxides and water vapour were compared with measured ones, at 298 K and with r²SCAN's harmonic modes. HSE06's were 20% off (0.14 eV for each H₂O; a root mean square), within our bar of 0.2 eV, DD-PBE0's 19%, HISS's 18% and r²SCAN's 6%. HSE06's changes between metals were off by 97% of the measured changes (0.2 eV), which misses our bar of 50%, mostly as it binds GaOOH's water too weakly. The other hybrids' were about as far off, and r²SCAN's by 25%.", "cell": {"atoms": "In12 Zn60 O78", "side_Å": 12.29, "film's_density_g/cm³": 5.92}, "site": "cell 4, site 77, an O that was chosen beside its cell's widest void", "cell's_gap_eV": {"r²SCAN": 0.86, "HSE06": 1.97, "DD-PBE0": 2.69, "HISS": 2.86, "HSE06, relaxed": 2.02}, "charges": [{"charge": "0", "starting_structures": "163", "it_is": "two hydroxyls", "its_anions": [{"atom": "O", "its_metals_(and_how_many_O_each_has)": "Zn at 1.97 Å (4 O), Zn at 2.07 Å (5 O), Zn at 2.10 Å (5 O)", "Bader_charge_e": -1.28}, {"atom": "O", "its_metals_(and_how_many_O_each_has)": "Zn at 1.94 Å (4 O), Zn at 2.01 Å (4 O), In at 2.21 Å (6 O)", "Bader_charge_e": -1.3}], "hydrogen": [{"nearest_O_Å": 1.038, "next_O_Å": 1.41, "between_those_O_Å": 2.44, "nearest_O's_metals": "Zn at 1.94 Å (4 O), Zn at 2.01 Å (4 O), In at 2.21 Å (6 O)", "other_H_Å": 4.369, "Bader_charge_e": 0.64}, {"nearest_O_Å": 0.988, "next_O_Å": 1.83, "between_those_O_Å": 2.76, "nearest_O's_metals": "Zn at 1.97 Å (4 O), Zn at 2.07 Å (5 O), Zn at 2.10 Å (5 O)", "other_H_Å": 4.369, "Bader_charge_e": 0.61}], "from_the_chosen_site_Å": 1.52, "film's_change": {"furthest_move": "O by 1.19 Å", "move_over_0.5_Å": "3 O and 2 Zn", "bonds_broken": "4 Zn–O", "bonds_made": "1 Zn–O"}, "its_own_atoms'_wavenumbers_cm⁻¹": [3270, 2325, 1202, 1177, 1012, 919, 499, 475, 424, 346, 320, 305], "formation_energy_eV": {"r²SCAN": -1.38, "HSE06": -1.16, "DD-PBE0": -1.19, "HISS": -1.56, "HSE06, relaxed": -1.16}, "to_add_for_a_free_energy_eV": {"against": "0.01 bar of H₂O", "100 °C": 0.86}, "lowest_form_of_the_other_sort": {"it_is": "a whole molecule", "its_anions": [{"atom": "O", "its_metals_(and_how_many_O_each_has)": "Zn at 2.01 Å (4 O)", "Bader_charge_e": -1.28}], "hydrogen": [{"nearest_O_Å": 1.099, "next_O_Å": 1.31, "between_those_O_Å": 2.41, "nearest_O's_metals": "Zn at 2.01 Å (4 O)", "other_H_Å": 1.64, "Bader_charge_e": 0.63}, {"nearest_O_Å": 0.986, "next_O_Å": 1.75, "between_those_O_Å": 2.71, "nearest_O's_metals": "Zn at 2.01 Å (4 O)", "other_H_Å": 1.64, "Bader_charge_e": 0.6}], "from_the_chosen_site_Å": 2.43, "film's_change": {"furthest_move": "O by 0.92 Å", "move_over_0.5_Å": "2 O and 2 Zn", "bonds_broken": "3 Zn–O", "bonds_made": "1 Zn–O"}, "its_own_atoms'_wavenumbers_cm⁻¹": [3297, 1603, 1566, 1246, 998, 786, 402, 312, 226], "formation_energy_eV": {"r²SCAN": -0.43, "HSE06": -0.16, "DD-PBE0": -0.18, "HISS": -0.49, "HSE06, relaxed": -0.17}, "to_add_for_a_free_energy_eV": {"against": "0.01 bar of H₂O", "100 °C": 0.81}}}], "two_hydroxyls_over_the_whole_molecule_eV": {"r²SCAN": -0.95, "HSE06": -1.0, "DD-PBE0": -1.01, "HISS": -1.07, "HSE06, relaxed": -0.99}, "note_on_the_runs": "A run of rough relaxations has up to four, with the time of all and the steps of the longest.", "run_times": ["rough r²SCAN relaxations of a search, in our DFT code, 45 runs (150 to 153 atoms): 133 to 1,878 s each on 4 vCPUs (AMD EPYC, Intel Xeon).", "relaxations with a learned potential, and not DFT (153 atoms): 5 s on one shared H100.", "r²SCAN relaxation and single point, in our DFT code, 3 runs (150 to 153 atoms): 275 to 1,016 s each on 8 vCPUs (Intel Xeon).", "single points in HSE06, DD-PBE0, HISS, with the search for lower states, in our DFT code, 2 runs (153 atoms): 36 to 39 s each on one H100.", "HSE06 relaxation and single point, in our DFT code, 2 runs (153 atoms): 24 s each on one H100.", "r²SCAN force constants by finite differences, in our DFT code, 3 runs (150 to 153 atoms): 384 to 1,090 s each on 8 vCPUs (Intel Xeon).", "the molecule H₂O in each method, with its modes, in our DFT code (3 atoms): 249 s on 8 vCPUs (AMD EPYC).", "rough r²SCAN relaxations of a search, in our DFT code (150 atoms): 9 s on one H200.", "r²SCAN relaxation and single point, in our DFT code (150 atoms): 10 s on one H200.", "single points in HSE06, DD-PBE0, HISS, with the search for lower states, in our DFT code (150 atoms): 34 s on one H200.", "HSE06 relaxation and single point, in our DFT code (150 atoms): 20 s on one H200.", "single points in r²SCAN, HSE06, DD-PBE0, HISS, with the search for lower states, in our DFT code (150 atoms): 89 s on one H200.", "single points in HSE06, with the search for lower states, in our DFT code (150 atoms): 38 s on one H200."]}